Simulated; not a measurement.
{"material": "amorphous Zn₀.₆Ti₀.₄O₁.₄ on 4H-SiC", "family": "amorphous insulators on GaN and silicon carbide", "design": {"channel": "4H-SiC", "host": "Zn", "guest": "Ti", "share": 0.4, "nitrogen": 0}, "what": "one periodic stack of amorphous Zn₀.₆Ti₀.₄O₁.₄ and 4H-SiC(0001), with two interfaces", "formula": "Ti18Zn27C120H24O75Si120", "method": "Quenched from the melt with the learned potential PET-MAD, and partly relaxed in r²SCAN with the channel's inner planes held. The barriers use this stack's line-up, HSE06 edges for the channel, and dielectric-dependent PBE0 edges for the vibrating glass. The channel is two mirrored halves, whose backs are capped with hydrogen and face each other across a gap.", "check_against_measurements": {"summary": "Barriers for holes were compared with 18 photoemission values from three groups, mostly of simple oxides on GaN. A change of insulator within one group's values was 0.63 eV off, against 1.03 eV for predicting no change, but among the metal oxides alone it was hardly better than predicting no change. Barriers for electrons failed the same check (1.6 eV off, no better than no change), and oxynitrides, the interface's own dipole and the other properties are unchecked.", "properties": {"barrier for holes": {"bar": "missed, with an error in a change of 0.63 eV, where 0.5 was allowed and predicting no change gives 1.03", "least_change_taken_as_resolved": "0.65 eV"}}, "failed": {"barrier for electrons": "an error in a change of 1.63 eV, against a bar of 0.50 and 1.60 for predicting no change"}}, "known_limit": "Against 12 measured cases on GaN and SiC, ten of this method's conduction edges were within about 0.8 eV, as often high as low. MgO's was about 3 eV too low, and that of an oxide of Al and Ti 1.5 eV too high. So a change in the barrier for electrons between insulators was no better than predicting none.", "caveats": ["By our own rule, a cell is partly crystallised if its cations' strongest Bragg peak is over half a perfect crystal's. Glassy ones have 0.15 to 0.4 of it, and some lie between.", "The hybrid's gaps of these glasses can miss those of real films by about 2 eV either way. Silica's is 9.9 eV against a measured 8.9 (Afanas'ev and Stesmans, 2000), and MgO's barriers on GaN are 2.3 eV for holes and 0.1 for electrons, against a measured 1.2 and 2.8 (Supardan and colleagues, 2019)."], "quench_ps": 14.7, "partly_crystallised": false, "strongest_bragg_peak_of_the_cations": 0.274, "barriers_ev": {"electrons": -0.24, "holes": 1.903}, "r2scan_gap_at_one_k_point_ev": 1.927, "largest_force_left_ev_angstrom": 0.137, "structure_from_learned_potential": {"lattice_angstrom": [[9.228, 5.328, 0.0], [-9.228, 5.328, 0.0], [0.0, 0.0, 45.082]], "sites_fractional": [["Si", 1.0, 0.5009, 0.6085], ["Si", 0.1681, 0.8362, 0.6076], ["Si", 0.0022, 0.0033, 0.6071], ["Si", 0.1706, 0.3376, 0.6078], ["Si", 0.3349, 0.6692, 0.6071], ["Si", 0.3331, 0.1718, 0.6089], ["Si", 0.499, 0.4994, 0.6078], ["Si", 0.6721, 0.8348, 0.6072], ["Si", 0.5036, 0.0036, 0.6092], ["Si", 0.6666, 0.3332, 0.6091], ["Si", 0.8333, 0.6654, 0.6081], ["Si", 0.834, 0.1676, 0.6083], ["C", 0.1669, 0.668, 0.5942], ["C", 0.336, 0.0041, 0.5951], ["C", 0.1681, 0.1696, 0.5937], ["C", 0.3349, 0.5026, 0.5934], ["C", 0.5036, 0.8364, 0.5946], ["C", 0.5013, 0.3344, 0.5943], ["C", 0.6671, 0.6661, 0.5941], ["C", 0.8349, 0.0019, 0.5934], ["C", 0.6683, 0.1686, 0.5943], ["C", 0.8332, 0.4993, 0.5945], ["C", 0.9999, 0.834, 0.5941], ["C", 0.0015, 0.3348, 0.5947], ["Si", 0.1664, 0.6666, 0.5521], ["Si", 0.3341, 0.0011, 0.5526], ["Si", 0.1671, 0.1672, 0.552], ["Si", 0.3335, 0.5002, 0.5519], ["Si", 0.5008, 0.8342, 0.5523], ["Si", 0.5002, 0.3333, 0.5524], ["Si", 0.6666, 0.6663, 0.5521], ["Si", 0.8334, 0.0004, 0.5519], ["Si", 0.6668, 0.167, 0.5524], ["Si", 0.833, 0.4995, 0.5524], ["Si", 0.9998, 0.8333, 0.5521], ["Si", 0.0001, 0.3335, 0.5524], ["C", 0.1667, 0.5, 0.5382], ["C", 0.3333, 0.8333, 0.5382], ["C", 0.1667, 1.0, 0.5382], ["C", 0.3333, 0.3333, 0.5382], ["C", 0.5, 0.6667, 0.5382], ["C", 0.5, 0.1667, 0.5382], ["C", 0.6667, 0.5, 0.5382], ["C", 0.8333, 0.8333, 0.5382], ["C", 0.6667, 1.0, 0.5382], ["C", 0.8333, 0.3333, 0.5382], ["C", 0.0, 0.6667, 0.5382], ["C", 0.0, 0.1667, 0.5382], ["Si", 0.1667, 0.5, 0.4962], ["Si", 0.3333, 0.8333, 0.4962], ["Si", 0.1667, 1.0, 0.4962], ["Si", 0.3333, 0.3333, 0.4962], ["Si", 0.5, 0.6667, 0.4962], ["Si", 0.5, 0.1667, 0.4962], ["Si", 0.6667, 0.5, 0.4962], ["Si", 0.8333, 0.8333, 0.4962], ["Si", 0.6667, 1.0, 0.4962], ["Si", 0.8333, 0.3333, 0.4962], ["Si", 0.0, 0.6667, 0.4962], ["Si", 0.0, 0.1667, 0.4962], ["C", 0.1667, 0.6667, 0.4822], ["C", 0.3333, 0.0, 0.4822], ["C", 0.1667, 0.1667, 0.4822], ["C", 0.3333, 0.5, 0.4822], ["C", 0.5, 0.8333, 0.4822], ["C", 0.5, 0.3333, 0.4822], ["C", 0.6667, 0.6667, 0.4822], ["C", 0.8333, 0.0, 0.4822], ["C", 0.6667, 0.1667, 0.4822], ["C", 0.8333, 0.5, 0.4822], ["C", 0.0, 0.8333, 0.4822], ["C", 0.0, 0.3333, 0.4822], ["Si", 0.1667, 0.6667, 0.4403], ["Si", 0.3333, 0.0, 0.4403], ["Si", 0.1667, 0.1667, 0.4403], ["Si", 0.3333, 0.5, 0.4403], ["Si", 0.5, 0.8333, 0.4403], ["Si", 0.5, 0.3333, 0.4403], ["Si", 0.6667, 0.6667, 0.4403], ["Si", 0.8333, 0.0, 0.4403], ["Si", 0.6667, 0.1667, 0.4403], ["Si", 0.8333, 0.5, 0.4403], ["Si", 0.0, 0.8333, 0.4403], ["Si", 0.0, 0.3333, 0.4403], ["C", 1.0, 0.5, 0.4265], ["C", 0.1667, 0.8333, 0.4265], ["C", 0.0, 0.0, 0.4265], ["C", 0.1667, 0.3333, 0.4265], ["C", 0.3333, 0.6667, 0.4265], ["C", 0.3333, 0.1667, 0.4265], ["C", 0.5, 0.5, 0.4265], ["C", 0.6667, 0.8333, 0.4265], ["C", 0.5, 1.0, 0.4265], ["C", 0.6667, 0.3333, 0.4265], ["C", 0.8333, 0.6667, 0.4265], ["C", 0.8333, 0.1667, 0.4265], ["Si", 1.0, 0.5, 0.3845], ["Si", 0.1667, 0.8333, 0.3845], ["Si", 0.0, 0.0, 0.3845], ["Si", 0.1667, 0.3333, 0.3845], ["Si", 0.3333, 0.6667, 0.3845], ["Si", 0.3333, 0.1667, 0.3845], ["Si", 0.5, 0.5, 0.3845], ["Si", 0.6667, 0.8333, 0.3845], ["Si", 0.5, 1.0, 0.3845], ["Si", 0.6667, 0.3333, 0.3845], ["Si", 0.8333, 0.6667, 0.3845], ["Si", 0.8333, 0.1667, 0.3845], ["C", 0.1667, 0.6667, 0.3705], ["C", 0.3333, 0.0, 0.3705], ["C", 0.1667, 0.1667, 0.3705], ["C", 0.3333, 0.5, 0.3705], ["C", 0.5, 0.8333, 0.3705], ["C", 0.5, 0.3333, 0.3705], ["C", 0.6667, 0.6667, 0.3705], ["C", 0.8333, 0.0, 0.3705], ["C", 0.6667, 0.1667, 0.3705], ["C", 0.8333, 0.5, 0.3705], ["C", 0.0, 0.8333, 0.3705], ["C", 0.0, 0.3333, 0.3705], ["H", 0.1667, 0.6667, 0.3468], ["H", 0.3333, 0.0, 0.3468], ["H", 0.1667, 0.1667, 0.3468], ["H", 0.3333, 0.5, 0.3468], ["H", 0.5, 0.8333, 0.3468], ["H", 0.5, 0.3333, 0.3468], ["H", 0.6667, 0.6667, 0.3468], ["H", 0.8333, 0.0, 0.3468], ["H", 0.6667, 0.1667, 0.3468], ["H", 0.8333, 0.5, 0.3468], ["H", 0.0, 0.8333, 0.3468], ["H", 0.0, 0.3333, 0.3468], ["Si", 0.0019, 0.505, 0.9997], ["Si", 0.1685, 0.8334, 0.9992], ["Si", 0.0002, 0.0019, 0.9997], ["Si", 0.1658, 0.3354, 0.0016], ["Si", 0.3324, 0.668, 0.0001], ["Si", 0.3287, 0.1644, 0.9999], ["Si", 0.4974, 0.4976, 0.9982], ["Si", 0.663, 0.8329, 0.0], ["Si", 0.4995, 0.9994, 0.0005], ["Si", 0.6658, 0.3312, 0.9993], ["Si", 0.8322, 0.6685, 0.999], ["Si", 0.831, 0.1659, 0.9993], ["C", 0.1674, 0.6686, 0.0145], ["C", 0.3326, 0.0007, 0.0137], ["C", 0.1653, 0.1676, 0.0145], ["C", 0.3337, 0.5015, 0.0136], ["C", 0.4983, 0.833, 0.0145], ["C", 0.4979, 0.3318, 0.0129], ["C", 0.6641, 0.6653, 0.013], ["C", 0.8325, 0.9993, 0.0135], ["C", 0.6659, 0.1662, 0.0141], ["C", 0.8323, 0.5011, 0.013], ["C", 0.0008, 0.8345, 0.0129], ["C", 0.9982, 0.3349, 0.0133], ["Si", 0.1669, 0.6672, 0.0559], ["Si", 0.3332, 0.0001, 0.0557], ["Si", 0.1665, 0.1667, 0.0561], ["Si", 0.3339, 0.5006, 0.0557], ["Si", 0.4997, 0.8333, 0.056], ["Si", 0.4996, 0.3331, 0.0553], ["Si", 0.6661, 0.6661, 0.0553], ["Si", 0.8332, 0.9998, 0.0556], ["Si", 0.6666, 0.1666, 0.0557], ["Si", 0.8331, 0.5003, 0.0553], ["Si", 0.0001, 0.8334, 0.0553], ["Si", 0.9994, 0.3336, 0.0556], ["C", 0.1667, 0.5, 0.0697], ["C", 0.3333, 0.8333, 0.0697], ["C", 0.1667, 1.0, 0.0697], ["C", 0.3333, 0.3333, 0.0697], ["C", 0.5, 0.6667, 0.0697], ["C", 0.5, 0.1667, 0.0697], ["C", 0.6667, 0.5, 0.0697], ["C", 0.8333, 0.8333, 0.0697], ["C", 0.6667, 1.0, 0.0697], ["C", 0.8333, 0.3333, 0.0697], ["C", 0.0, 0.6667, 0.0697], ["C", 0.0, 0.1667, 0.0697], ["Si", 0.1667, 0.5, 0.1117], ["Si", 0.3333, 0.8333, 0.1117], ["Si", 0.1667, 1.0, 0.1117], ["Si", 0.3333, 0.3333, 0.1117], ["Si", 0.5, 0.6667, 0.1117], ["Si", 0.5, 0.1667, 0.1117], ["Si", 0.6667, 0.5, 0.1117], ["Si", 0.8333, 0.8333, 0.1117], ["Si", 0.6667, 1.0, 0.1117], ["Si", 0.8333, 0.3333, 0.1117], ["Si", 0.0, 0.6667, 0.1117], ["Si", 0.0, 0.1667, 0.1117], ["C", 0.1667, 0.6667, 0.1257], ["C", 0.3333, 0.0, 0.1257], ["C", 0.1667, 0.1667, 0.1257], ["C", 0.3333, 0.5, 0.1257], ["C", 0.5, 0.8333, 0.1257], ["C", 0.5, 0.3333, 0.1257], ["C", 0.6667, 0.6667, 0.1257], ["C", 0.8333, 0.0, 0.1257], ["C", 0.6667, 0.1667, 0.1257], ["C", 0.8333, 0.5, 0.1257], ["C", 0.0, 0.8333, 0.1257], ["C", 0.0, 0.3333, 0.1257], ["Si", 0.1667, 0.6667, 0.1676], ["Si", 0.3333, 0.0, 0.1676], ["Si", 0.1667, 0.1667, 0.1676], ["Si", 0.3333, 0.5, 0.1676], ["Si", 0.5, 0.8333, 0.1676], ["Si", 0.5, 0.3333, 0.1676], ["Si", 0.6667, 0.6667, 0.1676], ["Si", 0.8333, 0.0, 0.1676], ["Si", 0.6667, 0.1667, 0.1676], ["Si", 0.8333, 0.5, 0.1676], ["Si", 0.0, 0.8333, 0.1676], ["Si", 0.0, 0.3333, 0.1676], ["C", 1.0, 0.5, 0.1814], ["C", 0.1667, 0.8333, 0.1814], ["C", 0.0, 0.0, 0.1814], ["C", 0.1667, 0.3333, 0.1814], ["C", 0.3333, 0.6667, 0.1814], ["C", 0.3333, 0.1667, 0.1814], ["C", 0.5, 0.5, 0.1814], ["C", 0.6667, 0.8333, 0.1814], ["C", 0.5, 1.0, 0.1814], ["C", 0.6667, 0.3333, 0.1814], ["C", 0.8333, 0.6667, 0.1814], ["C", 0.8333, 0.1667, 0.1814], ["Si", 1.0, 0.5, 0.2234], ["Si", 0.1667, 0.8333, 0.2234], ["Si", 0.0, 0.0, 0.2234], ["Si", 0.1667, 0.3333, 0.2234], ["Si", 0.3333, 0.6667, 0.2234], ["Si", 0.3333, 0.1667, 0.2234], ["Si", 0.5, 0.5, 0.2234], ["Si", 0.6667, 0.8333, 0.2234], ["Si", 0.5, 1.0, 0.2234], ["Si", 0.6667, 0.3333, 0.2234], ["Si", 0.8333, 0.6667, 0.2234], ["Si", 0.8333, 0.1667, 0.2234], ["C", 0.1667, 0.6667, 0.2374], ["C", 0.3333, 0.0, 0.2374], ["C", 0.1667, 0.1667, 0.2374], ["C", 0.3333, 0.5, 0.2374], ["C", 0.5, 0.8333, 0.2374], ["C", 0.5, 0.3333, 0.2374], ["C", 0.6667, 0.6667, 0.2374], ["C", 0.8333, 0.0, 0.2374], ["C", 0.6667, 0.1667, 0.2374], ["C", 0.8333, 0.5, 0.2374], ["C", 0.0, 0.8333, 0.2374], ["C", 0.0, 0.3333, 0.2374], ["H", 0.1667, 0.6667, 0.2611], ["H", 0.3333, 0.0, 0.2611], ["H", 0.1667, 0.1667, 0.2611], ["H", 0.3333, 0.5, 0.2611], ["H", 0.5, 0.8333, 0.2611], ["H", 0.5, 0.3333, 0.2611], ["H", 0.6667, 0.6667, 0.2611], ["H", 0.8333, 0.0, 0.2611], ["H", 0.6667, 0.1667, 0.2611], ["H", 0.8333, 0.5, 0.2611], ["H", 0.0, 0.8333, 0.2611], ["H", 0.0, 0.3333, 0.2611], ["Ti", 0.6107, 0.8899, 0.8271], ["Zn", 0.6485, 0.831, 0.888], ["O", 0.8015, 0.007, 0.8571], ["O", 0.3541, 0.6839, 0.7463], ["O", 0.4855, 0.496, 0.6442], ["O", 0.0085, 0.0188, 0.9631], ["O", 0.7057, 0.5242, 0.9093], ["O", 0.337, 0.6724, 0.6434], ["O", 0.1727, 0.3352, 0.9646], ["O", 0.5644, 0.0158, 0.7387], ["O", 0.6633, 0.3224, 0.9633], ["Zn", 0.6959, 0.1922, 0.9355], ["O", 0.0054, 0.9159, 0.8563], ["Zn", 0.357, 0.8692, 0.7291], ["O", 0.6118, 0.5418, 0.8049], ["O", 0.6525, 0.8381, 0.9639], ["Zn", 0.318, 0.7308, 0.8737], ["O", 0.8339, 0.1596, 0.6447], ["O", 0.859, 0.0718, 0.702], ["O", 0.0055, 0.1588, 0.9138], ["O", 0.1816, 0.7615, 0.8471], ["O", 0.8324, 0.6812, 0.9627], ["Ti", 0.4855, 0.6599, 0.7265], ["O", 0.4608, 0.3204, 0.6963], ["O", 0.161, 0.5098, 0.9148], ["Zn", 0.9312, 0.0313, 0.7907], ["O", 0.1893, 0.9946, 0.8059], ["Ti", 0.1428, 0.6662, 0.9361], ["Zn", 0.8158, 0.7408, 0.8399], ["O", 0.0926, 0.2351, 0.8627], ["Zn", 0.4706, 0.338, 0.7383], ["Zn", 0.6692, 0.9935, 0.6655], ["Zn", 0.5028, 0.6785, 0.6632], ["O", 0.1695, 0.8392, 0.6437], ["O", 0.4672, 0.4092, 0.8547], ["Zn", 0.0145, 0.5811, 0.8341], ["O", 0.0647, 0.3525, 0.7437], ["O", 0.8005, 0.8402, 0.8024], ["Ti", 0.2333, 0.0397, 0.7677], ["Zn", 0.7774, 0.4253, 0.8816], ["O", 0.1005, 0.095, 0.7556], ["O", 0.4955, 0.9909, 0.9642], ["O", 0.3233, 0.8183, 0.9159], ["O", 0.5024, 0.1796, 0.9132], ["O", 0.5053, 0.8995, 0.8597], ["O", 0.3868, 0.5316, 0.695], ["Ti", 0.7001, 0.674, 0.7758], ["O", 0.0163, 0.8765, 0.6974], ["O", 0.1799, 0.3396, 0.6442], ["O", 0.6653, 0.3322, 0.6458], ["O", 0.0802, 0.4968, 0.7995], ["Zn", 0.996, 0.7347, 0.7278], ["O", 0.8704, 0.5429, 0.7076], ["Ti", 0.1804, 0.9306, 0.8442], ["O", 0.3352, 0.1897, 0.6452], ["Zn", 0.4916, 0.1739, 0.6678], ["Zn", 0.3509, 0.5108, 0.9337], ["O", 0.1908, 0.7385, 0.6995], ["O", 0.302, 0.5513, 0.8561], ["Zn", 0.1686, 0.6191, 0.6669], ["Zn", 0.8281, 0.9998, 0.9411], ["O", 0.5339, 0.5354, 0.747], ["O", 0.998, 0.224, 0.8063], ["O", 0.8436, 0.8631, 0.9071], ["Zn", 0.007, 0.1748, 0.6638], ["O", 0.7836, 0.323, 0.7718], ["Zn", 0.5312, 0.0864, 0.8724], ["O", 0.3334, 0.6716, 0.9635], ["O", 0.5763, 0.831, 0.6988], ["O", 0.6445, 0.2734, 0.8553], ["O", 0.6285, 0.0303, 0.8043], ["O", 0.8388, 0.5739, 0.8458], ["O", 0.0215, 0.5311, 0.964], ["O", 0.6463, 0.9866, 0.9162], ["O", 0.8527, 0.3211, 0.906], ["O", 0.8552, 0.1032, 0.7574], ["Ti", 0.0245, 0.3495, 0.8948], ["O", 0.8295, 0.6598, 0.6446], ["Ti", 0.7058, 0.9741, 0.7316], ["Zn", 0.5924, 0.1355, 0.7746], ["O", 0.8447, 0.6527, 0.761], ["Ti", 0.4574, 0.5544, 0.8363], ["Ti", 0.848, 0.6959, 0.9227], ["O", 0.3079, 0.3045, 0.9154], ["Zn", 0.8083, 0.4612, 0.744], ["O", 0.5155, 0.014, 0.6456], ["Ti", 0.1898, 0.8964, 0.6827], ["Ti", 0.9591, 0.3241, 0.7778], ["Zn", 0.5522, 0.374, 0.9368], ["Ti", 0.3419, 0.355, 0.674], ["O", 0.0021, 0.0079, 0.6433], ["O", 0.1813, 0.8324, 0.9628], ["O", 0.0187, 0.427, 0.8577], ["Zn", 0.3575, 0.0159, 0.9382], ["O", 0.4873, 0.4855, 0.9619], ["Zn", 0.4066, 0.258, 0.883], ["O", 0.4775, 0.7231, 0.8079], ["O", 0.6831, 0.833, 0.6442], ["O", 0.9961, 0.5033, 0.6451], ["Zn", 0.2986, 0.5983, 0.7854], ["Ti", 0.029, 0.1787, 0.728], ["Zn", 0.8239, 0.4939, 0.6673], ["O", 0.3601, 0.0294, 0.6967], ["O", 0.1905, 0.8738, 0.7496], ["Ti", 0.1393, 0.3778, 0.8336], ["O", 0.8253, 0.1608, 0.9634], ["O", 0.4311, 0.1798, 0.7639], ["Zn", 0.8788, 0.8346, 0.6656], ["O", 0.3238, 0.0646, 0.865], ["O", 0.6288, 0.7203, 0.8523], ["O", 0.3046, 0.1502, 0.963], ["O", 0.2948, 0.432, 0.8078], ["O", 0.0122, 0.6887, 0.9135], ["Ti", 0.1651, 0.1946, 0.9414], ["Zn", 0.6355, 0.4125, 0.8314], ["Ti", 0.4987, 0.8336, 0.9366], ["O", 0.1591, 0.2359, 0.6972], ["O", 0.6666, 0.8031, 0.7491], ["O", 0.4866, 0.6891, 0.9132], ["Ti", 0.9552, 0.0391, 0.8761]]}, "structure_after_r2scan": {"lattice_angstrom": [[9.228, 5.328, 0.0], [-9.228, 5.328, 0.0], [0.0, 0.0, 45.082]], "sites_fractional": [["Si", 0.9995, 0.4987, 0.6085], ["Si", 0.1677, 0.834, 0.608], ["Si", 0.0012, 0.0003, 0.6072], ["Si", 0.1701, 0.3354, 0.6078], ["Si", 0.335, 0.667, 0.6072], ["Si", 0.3325, 0.1694, 0.6082], ["Si", 0.4983, 0.4965, 0.6079], ["Si", 0.6711, 0.8323, 0.6073], ["Si", 0.5041, 0.0009, 0.6094], ["Si", 0.6656, 0.3304, 0.6091], ["Si", 0.8325, 0.6627, 0.6085], ["Si", 0.8351, 0.167, 0.6081], ["C", 0.167, 0.6664, 0.5945], ["C", 0.3358, 0.0017, 0.5954], ["C", 0.167, 0.1673, 0.5938], ["C", 0.3347, 0.5005, 0.5935], ["C", 0.5031, 0.8342, 0.5946], ["C", 0.5009, 0.3324, 0.5942], ["C", 0.6666, 0.6639, 0.5944], ["C", 0.8344, 0.0001, 0.5936], ["C", 0.6682, 0.1666, 0.5944], ["C", 0.8326, 0.4973, 0.5947], ["C", 0.9995, 0.8317, 0.5944], ["C", 0.0019, 0.3338, 0.5946], ["Si", 0.1664, 0.6663, 0.5523], ["Si", 0.3341, 0.0006, 0.5527], ["Si", 0.1668, 0.1668, 0.552], ["Si", 0.3334, 0.4998, 0.5519], ["Si", 0.5008, 0.8338, 0.5523], ["Si", 0.5002, 0.3331, 0.5523], ["Si", 0.6664, 0.6659, 0.5522], ["Si", 0.8333, 0.0, 0.552], ["Si", 0.6668, 0.1667, 0.5524], ["Si", 0.8329, 0.4992, 0.5525], ["Si", 0.9997, 0.8328, 0.5523], ["Si", 0.0002, 0.3333, 0.5524], ["C", 0.1667, 0.5, 0.5382], ["C", 0.3333, 0.8333, 0.5382], ["C", 0.1667, 1.0, 0.5382], ["C", 0.3333, 0.3333, 0.5382], ["C", 0.5, 0.6667, 0.5382], ["C", 0.5, 0.1667, 0.5382], ["C", 0.6667, 0.5, 0.5382], ["C", 0.8333, 0.8333, 0.5382], ["C", 0.6667, 1.0, 0.5382], ["C", 0.8333, 0.3333, 0.5382], ["C", 0.0, 0.6667, 0.5382], ["C", 0.0, 0.1667, 0.5382], ["Si", 0.1667, 0.5, 0.4962], ["Si", 0.3333, 0.8333, 0.4962], ["Si", 0.1667, 1.0, 0.4962], ["Si", 0.3333, 0.3333, 0.4962], ["Si", 0.5, 0.6667, 0.4962], ["Si", 0.5, 0.1667, 0.4962], ["Si", 0.6667, 0.5, 0.4962], ["Si", 0.8333, 0.8333, 0.4962], ["Si", 0.6667, 1.0, 0.4962], ["Si", 0.8333, 0.3333, 0.4962], ["Si", 0.0, 0.6667, 0.4962], ["Si", 0.0, 0.1667, 0.4962], ["C", 0.1667, 0.6667, 0.4822], ["C", 0.3333, 0.0, 0.4822], ["C", 0.1667, 0.1667, 0.4822], ["C", 0.3333, 0.5, 0.4822], ["C", 0.5, 0.8333, 0.4822], ["C", 0.5, 0.3333, 0.4822], ["C", 0.6667, 0.6667, 0.4822], ["C", 0.8333, 0.0, 0.4822], ["C", 0.6667, 0.1667, 0.4822], ["C", 0.8333, 0.5, 0.4822], ["C", 0.0, 0.8333, 0.4822], ["C", 0.0, 0.3333, 0.4822], ["Si", 0.1667, 0.6667, 0.4403], ["Si", 0.3333, 0.0, 0.4403], ["Si", 0.1667, 0.1667, 0.4403], ["Si", 0.3333, 0.5, 0.4403], ["Si", 0.5, 0.8333, 0.4403], ["Si", 0.5, 0.3333, 0.4403], ["Si", 0.6667, 0.6667, 0.4403], ["Si", 0.8333, 0.0, 0.4403], ["Si", 0.6667, 0.1667, 0.4403], ["Si", 0.8333, 0.5, 0.4403], ["Si", 0.0, 0.8333, 0.4403], ["Si", 0.0, 0.3333, 0.4403], ["C", 1.0, 0.5, 0.4265], ["C", 0.1667, 0.8333, 0.4265], ["C", 0.0, 0.0, 0.4265], ["C", 0.1667, 0.3333, 0.4265], ["C", 0.3333, 0.6667, 0.4265], ["C", 0.3333, 0.1667, 0.4265], ["C", 0.5, 0.5, 0.4265], ["C", 0.6667, 0.8333, 0.4265], ["C", 0.5, 1.0, 0.4265], ["C", 0.6667, 0.3333, 0.4265], ["C", 0.8333, 0.6667, 0.4265], ["C", 0.8333, 0.1667, 0.4265], ["Si", 1.0, 0.5, 0.3845], ["Si", 0.1667, 0.8333, 0.3845], ["Si", 0.0, 0.0, 0.3845], ["Si", 0.1667, 0.3333, 0.3845], ["Si", 0.3333, 0.6667, 0.3845], ["Si", 0.3333, 0.1667, 0.3845], ["Si", 0.5, 0.5, 0.3845], ["Si", 0.6667, 0.8333, 0.3845], ["Si", 0.5, 1.0, 0.3845], ["Si", 0.6667, 0.3333, 0.3845], ["Si", 0.8333, 0.6667, 0.3845], ["Si", 0.8333, 0.1667, 0.3845], ["C", 0.1667, 0.6667, 0.3705], ["C", 0.3333, 0.0, 0.3705], ["C", 0.1667, 0.1667, 0.3705], ["C", 0.3333, 0.5, 0.3705], ["C", 0.5, 0.8333, 0.3705], ["C", 0.5, 0.3333, 0.3705], ["C", 0.6667, 0.6667, 0.3705], ["C", 0.8333, 0.0, 0.3705], ["C", 0.6667, 0.1667, 0.3705], ["C", 0.8333, 0.5, 0.3705], ["C", 0.0, 0.8333, 0.3705], ["C", 0.0, 0.3333, 0.3705], ["H", 0.1667, 0.6667, 0.3468], ["H", 0.3333, 0.0, 0.3468], ["H", 0.1667, 0.1667, 0.3468], ["H", 0.3333, 0.5, 0.3468], ["H", 0.5, 0.8333, 0.3468], ["H", 0.5, 0.3333, 0.3468], ["H", 0.6667, 0.6667, 0.3468], ["H", 0.8333, 0.0, 0.3468], ["H", 0.6667, 0.1667, 0.3468], ["H", 0.8333, 0.5, 0.3468], ["H", 0.0, 0.8333, 0.3468], ["H", 0.0, 0.3333, 0.3468], ["Si", 0.0019, 0.5047, 0.9997], ["Si", 0.1671, 0.8329, 1.0], ["Si", 0.999, 0.0009, 0.9994], ["Si", 0.1656, 0.3349, 0.0007], ["Si", 0.3318, 0.6682, 0.0005], ["Si", 0.3282, 0.1639, 0.0005], ["Si", 0.4969, 0.4968, 0.9983], ["Si", 0.662, 0.8328, 0.9993], ["Si", 0.4995, 0.9996, 0.0009], ["Si", 0.6666, 0.3323, 0.9999], ["Si", 0.8315, 0.6676, 0.9994], ["Si", 0.8303, 0.1651, 0.9988], ["C", 0.1669, 0.668, 0.0147], ["C", 0.3324, 0.0003, 0.0139], ["C", 0.1642, 0.1675, 0.0141], ["C", 0.3329, 0.5007, 0.0134], ["C", 0.4983, 0.833, 0.0144], ["C", 0.4978, 0.3318, 0.0131], ["C", 0.6633, 0.6655, 0.0126], ["C", 0.8316, 0.9987, 0.0131], ["C", 0.6664, 0.1664, 0.014], ["C", 0.833, 0.5014, 0.0133], ["C", 0.9998, 0.8343, 0.0129], ["C", 0.9981, 0.334, 0.0127], ["Si", 0.1668, 0.667, 0.0561], ["Si", 0.3333, 0.0, 0.0559], ["Si", 0.166, 0.1667, 0.056], ["Si", 0.3335, 0.5002, 0.0556], ["Si", 0.4998, 0.8332, 0.056], ["Si", 0.4995, 0.333, 0.0554], ["Si", 0.6658, 0.6662, 0.0552], ["Si", 0.8329, 0.9995, 0.0553], ["Si", 0.6668, 0.1665, 0.0557], ["Si", 0.8334, 0.5004, 0.0554], ["Si", 0.9998, 0.8335, 0.0554], ["Si", 0.9994, 0.3333, 0.0554], ["C", 0.1667, 0.5, 0.0697], ["C", 0.3333, 0.8333, 0.0697], ["C", 0.1667, 1.0, 0.0697], ["C", 0.3333, 0.3333, 0.0697], ["C", 0.5, 0.6667, 0.0697], ["C", 0.5, 0.1667, 0.0697], ["C", 0.6667, 0.5, 0.0697], ["C", 0.8333, 0.8333, 0.0697], ["C", 0.6667, 1.0, 0.0697], ["C", 0.8333, 0.3333, 0.0697], ["C", 0.0, 0.6667, 0.0697], ["C", 0.0, 0.1667, 0.0697], ["Si", 0.1667, 0.5, 0.1117], ["Si", 0.3333, 0.8333, 0.1117], ["Si", 0.1667, 1.0, 0.1117], ["Si", 0.3333, 0.3333, 0.1117], ["Si", 0.5, 0.6667, 0.1117], ["Si", 0.5, 0.1667, 0.1117], ["Si", 0.6667, 0.5, 0.1117], ["Si", 0.8333, 0.8333, 0.1117], ["Si", 0.6667, 1.0, 0.1117], ["Si", 0.8333, 0.3333, 0.1117], ["Si", 0.0, 0.6667, 0.1117], ["Si", 0.0, 0.1667, 0.1117], ["C", 0.1667, 0.6667, 0.1257], ["C", 0.3333, 0.0, 0.1257], ["C", 0.1667, 0.1667, 0.1257], ["C", 0.3333, 0.5, 0.1257], ["C", 0.5, 0.8333, 0.1257], ["C", 0.5, 0.3333, 0.1257], ["C", 0.6667, 0.6667, 0.1257], ["C", 0.8333, 0.0, 0.1257], ["C", 0.6667, 0.1667, 0.1257], ["C", 0.8333, 0.5, 0.1257], ["C", 0.0, 0.8333, 0.1257], ["C", 0.0, 0.3333, 0.1257], ["Si", 0.1667, 0.6667, 0.1676], ["Si", 0.3333, 0.0, 0.1676], ["Si", 0.1667, 0.1667, 0.1676], ["Si", 0.3333, 0.5, 0.1676], ["Si", 0.5, 0.8333, 0.1676], ["Si", 0.5, 0.3333, 0.1676], ["Si", 0.6667, 0.6667, 0.1676], ["Si", 0.8333, 0.0, 0.1676], ["Si", 0.6667, 0.1667, 0.1676], ["Si", 0.8333, 0.5, 0.1676], ["Si", 0.0, 0.8333, 0.1676], ["Si", 0.0, 0.3333, 0.1676], ["C", 1.0, 0.5, 0.1814], ["C", 0.1667, 0.8333, 0.1814], ["C", 0.0, 0.0, 0.1814], ["C", 0.1667, 0.3333, 0.1814], ["C", 0.3333, 0.6667, 0.1814], ["C", 0.3333, 0.1667, 0.1814], ["C", 0.5, 0.5, 0.1814], ["C", 0.6667, 0.8333, 0.1814], ["C", 0.5, 1.0, 0.1814], ["C", 0.6667, 0.3333, 0.1814], ["C", 0.8333, 0.6667, 0.1814], ["C", 0.8333, 0.1667, 0.1814], ["Si", 1.0, 0.5, 0.2234], ["Si", 0.1667, 0.8333, 0.2234], ["Si", 0.0, 0.0, 0.2234], ["Si", 0.1667, 0.3333, 0.2234], ["Si", 0.3333, 0.6667, 0.2234], ["Si", 0.3333, 0.1667, 0.2234], ["Si", 0.5, 0.5, 0.2234], ["Si", 0.6667, 0.8333, 0.2234], ["Si", 0.5, 1.0, 0.2234], ["Si", 0.6667, 0.3333, 0.2234], ["Si", 0.8333, 0.6667, 0.2234], ["Si", 0.8333, 0.1667, 0.2234], ["C", 0.1667, 0.6667, 0.2374], ["C", 0.3333, 0.0, 0.2374], ["C", 0.1667, 0.1667, 0.2374], ["C", 0.3333, 0.5, 0.2374], ["C", 0.5, 0.8333, 0.2374], ["C", 0.5, 0.3333, 0.2374], ["C", 0.6667, 0.6667, 0.2374], ["C", 0.8333, 0.0, 0.2374], ["C", 0.6667, 0.1667, 0.2374], ["C", 0.8333, 0.5, 0.2374], ["C", 0.0, 0.8333, 0.2374], ["C", 0.0, 0.3333, 0.2374], ["H", 0.1667, 0.6667, 0.2611], ["H", 0.3333, 0.0, 0.2611], ["H", 0.1667, 0.1667, 0.2611], ["H", 0.3333, 0.5, 0.2611], ["H", 0.5, 0.8333, 0.2611], ["H", 0.5, 0.3333, 0.2611], ["H", 0.6667, 0.6667, 0.2611], ["H", 0.8333, 0.0, 0.2611], ["H", 0.6667, 0.1667, 0.2611], ["H", 0.8333, 0.5, 0.2611], ["H", 0.0, 0.8333, 0.2611], ["H", 0.0, 0.3333, 0.2611], ["Ti", 0.6106, 0.8418, 0.8247], ["Zn", 0.6417, 0.7934, 0.8866], ["O", 0.804, 0.9699, 0.8545], ["O", 0.3416, 0.6461, 0.7481], ["O", 0.484, 0.4889, 0.6446], ["O", 0.0056, 0.0163, 0.9625], ["O", 0.7027, 0.5173, 0.9089], ["O", 0.3392, 0.6688, 0.6436], ["O", 0.1757, 0.336, 0.9631], ["O", 0.5466, 0.9754, 0.7389], ["O", 0.6677, 0.3284, 0.964], ["Zn", 0.6871, 0.19, 0.9371], ["O", 0.9983, 0.8643, 0.8591], ["Zn", 0.341, 0.825, 0.7314], ["O", 0.6089, 0.4952, 0.8045], ["O", 0.6492, 0.8388, 0.9628], ["Zn", 0.3186, 0.674, 0.8759], ["O", 0.8394, 0.163, 0.6447], ["O", 0.8426, 0.0413, 0.7013], ["O", 0.9995, 0.1526, 0.9105], ["O", 0.1781, 0.7114, 0.8509], ["O", 0.8292, 0.6759, 0.963], ["Ti", 0.4721, 0.6229, 0.7275], ["O", 0.4556, 0.3061, 0.6964], ["O", 0.1667, 0.5189, 0.913], ["Zn", 0.9151, 0.9933, 0.7901], ["O", 0.1921, 0.9438, 0.8084], ["Ti", 0.1438, 0.6707, 0.9369], ["Zn", 0.8147, 0.6977, 0.8402], ["O", 0.1157, 0.1637, 0.8558], ["Zn", 0.4538, 0.2971, 0.7384], ["Zn", 0.6795, 0.9951, 0.6643], ["Zn", 0.5009, 0.6686, 0.6636], ["O", 0.1677, 0.8349, 0.6443], ["O", 0.4663, 0.3586, 0.8529], ["Zn", 0.0134, 0.5293, 0.8365], ["O", 0.057, 0.3133, 0.745], ["O", 0.7843, 0.8027, 0.8037], ["Ti", 0.2231, 0.0029, 0.7703], ["Zn", 0.7533, 0.3987, 0.8826], ["O", 0.0878, 0.0564, 0.7576], ["O", 0.4976, 0.9925, 0.9643], ["O", 0.3244, 0.825, 0.9185], ["O", 0.5035, 0.1845, 0.9165], ["O", 0.5062, 0.8466, 0.8587], ["O", 0.3715, 0.5073, 0.695], ["Ti", 0.6839, 0.634, 0.776], ["O", 0.0112, 0.8564, 0.6986], ["O", 0.1789, 0.337, 0.6445], ["O", 0.661, 0.3256, 0.6458], ["O", 0.0738, 0.4629, 0.7992], ["Zn", 0.9822, 0.71, 0.7281], ["O", 0.865, 0.5179, 0.7082], ["Ti", 0.1781, 0.8816, 0.8475], ["O", 0.3343, 0.1874, 0.6447], ["Zn", 0.4861, 0.1627, 0.6674], ["Zn", 0.3456, 0.5189, 0.9382], ["O", 0.1941, 0.7198, 0.6993], ["O", 0.3007, 0.4968, 0.8558], ["Zn", 0.169, 0.598, 0.6668], ["Zn", 0.8269, 0.9968, 0.94], ["O", 0.5193, 0.4971, 0.7478], ["O", 0.983, 0.186, 0.8068], ["O", 0.8343, 0.8513, 0.9081], ["Zn", 0.0083, 0.171, 0.6636], ["O", 0.7732, 0.288, 0.7716], ["Zn", 0.5418, 0.0382, 0.8711], ["O", 0.3318, 0.6721, 0.9638], ["O", 0.5652, 0.793, 0.7004], ["O", 0.6432, 0.2306, 0.8567], ["O", 0.6143, 0.9804, 0.8033], ["O", 0.8358, 0.5279, 0.8452], ["O", 0.0232, 0.5303, 0.9639], ["O", 0.635, 0.988, 0.9129], ["O", 0.8507, 0.3288, 0.9092], ["O", 0.8417, 0.0639, 0.7569], ["Ti", 0.0144, 0.3399, 0.8995], ["O", 0.8279, 0.6543, 0.645], ["Ti", 0.69, 0.9355, 0.731], ["Zn", 0.5837, 0.0967, 0.7746], ["O", 0.8334, 0.6224, 0.7612], ["Ti", 0.4579, 0.5062, 0.8357], ["Ti", 0.8442, 0.6861, 0.9233], ["O", 0.2909, 0.2677, 0.9125], ["Zn", 0.801, 0.4309, 0.7443], ["O", 0.5182, 0.0089, 0.646], ["Ti", 0.1872, 0.8779, 0.6838], ["Ti", 0.9513, 0.2912, 0.7786], ["Zn", 0.5476, 0.3698, 0.9375], ["Ti", 0.3387, 0.34, 0.6729], ["O", 0.0008, 0.0033, 0.6436], ["O", 0.1787, 0.8321, 0.9636], ["O", 0.0164, 0.3657, 0.8594], ["Zn", 0.354, 0.015, 0.9394], ["O", 0.4835, 0.4826, 0.9617], ["Zn", 0.3994, 0.2132, 0.8826], ["O", 0.4783, 0.6705, 0.8065], ["O", 0.6811, 0.8296, 0.6444], ["O", 0.9946, 0.4981, 0.6452], ["Zn", 0.2874, 0.5512, 0.7866], ["Ti", 0.0173, 0.14, 0.7283], ["Zn", 0.8215, 0.4854, 0.667], ["O", 0.3522, 0.0199, 0.6963], ["O", 0.1794, 0.8433, 0.7496], ["Ti", 0.1404, 0.3178, 0.8344], ["O", 0.8234, 0.1569, 0.9626], ["O", 0.419, 0.1431, 0.765], ["Zn", 0.8824, 0.8305, 0.6658], ["O", 0.3282, 0.0136, 0.8676], ["O", 0.6253, 0.6703, 0.8528], ["O", 0.3031, 0.1492, 0.9637], ["O", 0.2875, 0.3817, 0.8069], ["O", 0.0122, 0.6903, 0.9141], ["Ti", 0.1657, 0.1867, 0.941], ["Zn", 0.6352, 0.363, 0.8299], ["Ti", 0.4985, 0.8414, 0.9355], ["O", 0.1472, 0.2096, 0.6975], ["O", 0.6559, 0.767, 0.7495], ["O", 0.4708, 0.6837, 0.9118], ["Ti", 0.9562, 0.0065, 0.8745]]}, "definitions": "The barrier for holes is the channel's valence edge less the insulator's, and that for electrons is the insulator's conduction edge less the channel's. By our own rule, the glass's valence edge passes over one filled level for every 20 anions, which in oxides usually puts it 0.2 to 0.7 eV under the highest, and with nitrogen can put it further. Its conduction edge passes over up to as many empty levels that are spread over fewer than ten atoms.", "run_times": ["r²SCAN and HSE06 on the channel's crystal (8 atoms): 8 s on 16 vCPUs (Intel Xeon).", "melt, quench and vibrations of the glass with PET-MAD, 6 runs (120 atoms): 2,623 to 2,769 s each on 4 vCPUs (AMD EPYC).", "r²SCAN relaxation of the glass in the DFT code, 6 runs (120 atoms): 228 to 1,535 s each on 16 vCPUs (AMD EPYC, Intel Xeon).", "levels of the glass in the DFT code, once with HSE06 and twice with dielectric-dependent PBE0, 6 runs (120 atoms): 412 to 1,030 s each on 16 vCPUs (AMD EPYC, Intel Xeon).", "melt and quench of the insulator on the channel with PET-MAD, 10 runs (288 atoms): 1,038 to 1,662 s each on 16 vCPUs (AMD EPYC).", "r²SCAN relaxation of the stack in the DFT code, 10 runs (384 atoms): 211 to 889 s each on 16 vCPUs (AMD EPYC, Intel Xeon)."]}